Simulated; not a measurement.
{"formula": "CaGa2O4", "space_group": "Pnma", "property": "lattice thermal conductivity", "of": {"temperature_K": 600}, "method": {"name": "the phonons' Boltzmann equation with three-phonon, four-phonon and isotope scattering, and wave-like tunnelling between branches, on forces from r²SCAN", "program": "The DFT code, phono3py 4.13 and FourPhonon 1.3, with our own scripts for the force constants", "known_error": "In our test of r²SCAN near 300 K on 7 crystals with such strongly damped phonons, it was typically a factor of 1.4 from the measured value, and mostly too low."}, "notes": ["The crystal is taken as perfectly ordered, and any mixing of its elements on one kind of site, as in a solid solution, would usually lower the conductivity, and greatly if their masses differ widely.", "The conductivity is a mean over directions, for the perfect lattice as it is at 0 K, whether or not that survives to this temperature.", "The force constants were fitted to the forces in 50 randomly displaced supercells, with Born charges found by perturbation theory with r²SCAN.", "The strongest bonds set the cubic forces' share, which says little of a loosely held atom.", "The carriers' medians are weighted by the heat that each mode carries, and that of the free path needn't be the product of the other two. These medians follow whichever modes still carry the heat, so more scattering can raise them.", "Branches are counted from the lowest at each wavevector.", "The phonons' mesh has 195 wavevectors, and a listed mode's share of the heat is that of all its equivalent wavevectors together. The modes nearest Γ also stand for the longer waves that the mesh misses, so their shares, and those of the lowest frequencies, depend on the mesh.", "Tunnelling between branches is in the conductivity, and is left out of the shares of the heat and of the medians.", "The grains' walls are taken to scatter every phonon. The values by axis within one grain have the bulk crystal's tunnelling.", "An element's sites are numbered in the order in which the structure lists them.", "Wavevectors q are in the reciprocal axes of the conventional cell.", "The remaining notes are on the crystal's structure and ground state.", "A real form can lie above another if it is made at high pressure or temperature. DFT can also misrank two forms, as r²SCAN puts rutile above anatase, and hcp Co above bcc.", "The gap in r²SCAN is typically 20 to 30% too narrow, by our tests."], "caution": "Some of these results are doubtful; see the notes after them.", "values": {"conductivity_W_per_m_K": 4.1, "conductivity_by_axis_W_per_m_K": {"a": 3.5, "b": 5.3, "c": 3.4}, "isotopically_pure_conductivity_W_per_m_K": 4.1, "conductivity_in_100_nm_grains_W_per_m_K": 3.6, "conductivity_by_axis_within_one_100_nm_grain_W_per_m_K": {"a": 3.0, "b": 4.8, "c": 3.0}, "frequency_below_which_heat_is_carried_in_100_nm_grains_cm-1": {"50%": 110, "90%": 276}, "percent_of_heat_by_the_lowest_three_branches_in_100_nm_grains": 45, "lattice_thermal_diffusivity_mm2_per_s": 1.1, "isochoric_heat_capacity_MJ_per_m3_K": 3.76, "heat_carriers": {"median_free_path_nm": 9.5, "median_speed_km_per_s": 3.8, "median_lifetime_ps": 2.4, "percent_of_heat_capacity_that_carries_half_the_heat": 0.85}, "frequency_below_which_heat_is_carried_cm-1": {"50%": 99, "90%": 258}, "percent_of_heat_by_frequency_cm-1": {"0 to 50": 11, "50 to 100": 39, "100 to 150": 21, "150 to 200": 9, "200 to 250": 8, "250 to 300": 4, "300 to 350": 3, "over 350": 4}, "percent_of_heat_by_branch": {"1": 15, "2": 21, "3": 15, "4": 4, "5": 9, "6": 2, "7 to 84": 34}, "modes_that_carry_the_most_heat": [{"branch": 3, "at": "q = (0, 1/13, 0)", "equivalent_wavevectors": 2, "frequency_cm-1": 69, "speed_km_per_s": 7.8, "lifetime_ps": 7.1, "percent_of_heat": 3.6}, {"branch": 3, "at": "q = (1/5, 0, 0)", "equivalent_wavevectors": 2, "frequency_cm-1": 54, "speed_km_per_s": 7.3, "lifetime_ps": 9.6, "percent_of_heat": 3.4}, {"branch": 3, "at": "q = (1/5, 1/13, 0)", "equivalent_wavevectors": 4, "frequency_cm-1": 84, "speed_km_per_s": 7.2, "lifetime_ps": 3.9, "percent_of_heat": 2.8}, {"branch": 2, "at": "q = (1/5, 0, 0)", "equivalent_wavevectors": 2, "frequency_cm-1": 32, "speed_km_per_s": 4.3, "lifetime_ps": 20, "percent_of_heat": 2.4}, {"branch": 2, "at": "q = (1/5, 1/13, 1/3)", "equivalent_wavevectors": 8, "frequency_cm-1": 69, "speed_km_per_s": 4.3, "lifetime_ps": 4.5, "percent_of_heat": 2.3}, {"branch": 5, "at": "q = (1/5, 0, 1/3)", "equivalent_wavevectors": 4, "frequency_cm-1": 97, "speed_km_per_s": 6.0, "lifetime_ps": 3.8, "percent_of_heat": 2.3}, {"branch": 5, "at": "q = (0, 1/13, 1/3)", "equivalent_wavevectors": 4, "frequency_cm-1": 102, "speed_km_per_s": 6.9, "lifetime_ps": 2.8, "percent_of_heat": 2.2}, {"branch": 5, "at": "q = (1/5, 1/13, 1/3)", "equivalent_wavevectors": 8, "frequency_cm-1": 112, "speed_km_per_s": 6.1, "lifetime_ps": 2.1, "percent_of_heat": 2.1}], "heat_capacity_weighted_anharmonic_linewidth_percent_of_frequency": 4.9, "cubic_forces_at_classical_thermal_displacements_percent_of_harmonic": 19, "four_phonon_percent_of_heat_carrying_phonons_scattering": 7, "tunnelling_percent_of_conductivity": 23}, "structure": {"cell": {"a": 9.115, "b": 2.984, "c": 10.565}, "sites": [["Ca", "4c", 0.2426, 0.25, 0.1547], ["Ga", "4c", 0.0645, 0.25, 0.3885], ["Ga", "4c", 0.0821, 0.25, 0.8959], ["O", "4c", 0.0818, 0.25, 0.5721], ["O", "4c", 0.2958, 0.25, 0.8394], ["O", "4c", 0.3824, 0.25, 0.5222], ["O", "4c", 0.4732, 0.25, 0.2836]], "relaxed_in": "r²SCAN", "starting_structure": "a calculated one from the Materials Project"}, "ground_state": {"method": "r²SCAN", "program": "dft", "energy_above_hull_meV_per_atom": 8, "magnetic_order": "none"}, "notes_on_the_results": {"notes": ["The conductivity would be 6% higher without four-phonon scattering, and unchanged in the relaxation-time approximation.", "Our own correction for the longest sound waves, which phono3py's mesh samples poorly, gives 11% of the conductivity.", "Tunnelling isn't calculated again for the mean values without four-phonon scattering, with one isotope of each element and in grains, but is held at 0.95 W/(m K).", "By the fitted force constants, the lowest optical mode at Γ is 99 cm⁻¹, moving the atoms mostly along b, with 82% of its kinetic energy on Ga (81% on Ga1) and 12% on O; and the lowest mode of the waves that double the cell, at q = (0, 0, 1/2), is 64 cm⁻¹, moving the atoms mostly along b, with 62% of its kinetic energy on Ga (38% on Ga1 and 24% on Ga2), 22% on O and 15% on Ca.", "At 600 K its phonons are strongly damped. Heat then also shifts their frequencies, which is left out, and can change the value by a third or more.", "A separate calculation of its harmonic spectrum, by frozen waves, found no imaginary mode at its own wavevectors.", "The remaining notes are on the crystal's structure and ground state.", "The crystal lies 8 meV per atom above another structure of this formula, a measured one (COD 2002270) in space group Pna2_1."]}, "run_times": {"this_property": ["Drawing of randomly displaced supercells: 3 s on 4 vCPUs (AMD EPYC).", "r²SCAN single point, 54 runs: from 12 s (140 atoms, 2 k-points) to 49 s (140 atoms, 2×2×2 k-mesh) on 16 vCPUs (AMD EPYC), summing to 17 min.", "r²SCAN DFPT permittivity and Born charges with their ground state (28 atoms, 40 k-points, further k-points of its own for the field's response): 25 s on 16 vCPUs (AMD EPYC).", "phono3py and FourPhonon, phonon Boltzmann transport with three-phonon scattering and randomly sampled four-phonon processes, after a fit of force constants to given forces (28 atoms, 195 three-phonon q-points): 7.5 min on 16 vCPUs (AMD EPYC).", "Together these used 6.6 vCPU-hours."]}}